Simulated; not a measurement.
{"formula": "IrSe2F", "space_group": "R3m", "property": "lattice thermal conductivity", "of": {"temperature_K": 300}, "method": {"name": "the phonons' Boltzmann equation with three-phonon, four-phonon and isotope scattering, and wave-like tunnelling between branches, on forces from r²SCAN+rVV10", "program": "The DFT code, phono3py 4.13 and FourPhonon 1.3, with our own scripts for the force constants", "known_error": "In our test of r²SCAN+rVV10 near 300 K on 14 crystals of layers or chains, and none of molecules, it was typically a factor of 1.4 from the measured value, and mostly too high."}, "notes": ["The crystal is taken as perfectly ordered, and any mixing of its elements on one kind of site, as in a solid solution, would usually lower the conductivity, and greatly if their masses differ widely.", "The conductivity is a mean over directions, for the perfect lattice as it is at 0 K, whether or not that survives to this temperature.", "The force constants were fitted to the forces in 150 randomly displaced supercells, with Born charges found by perturbation theory with r²SCAN.", "Across weak bonds the value is the least sure: in three layered crystals, other random supercells moved it by 11 to 24%, and the ratio of the best direction to the worst by up to 37%.", "The strongest bonds set the cubic forces' share, which says little of a loosely held atom.", "The carriers' medians are weighted by the heat that each mode carries, and that of the free path needn't be the product of the other two. These medians follow whichever modes still carry the heat, so more scattering can raise them.", "The carriers' speed along a direction is only its part that way, and the figures that name no direction are of the mean.", "Branches are counted from the lowest at each wavevector.", "The phonons' mesh has 3,969 wavevectors, and a listed mode's share of the heat is that of all its equivalent wavevectors together. The modes nearest Γ also stand for the longer waves that the mesh misses, so their shares, and those of the lowest frequencies, depend on the mesh. The four-phonon rates are sampled at random, so the lifetime and share of a mode that is scattered mostly that way can be far off.", "Tunnelling between branches is in the conductivity, and is left out of the shares of the heat and of the medians.", "The grains' walls are taken to scatter every phonon. The values by axis within one grain include tunnelling.", "An element's sites are numbered in the order in which the structure lists them.", "Wavevectors q are in the reciprocal axes of the conventional cell.", "The values leave out spin–orbit coupling.", "The remaining notes are on the crystal's structure and ground state.", "In our tests on compounds of Rh, Ir, Pd, Pt or Au with oxygen or a halogen, the gap in r²SCAN+rVV10 was typically 30 to 50% narrower than HSE06's, which may itself be too wide.", "With spin–orbit coupling a gap in r²SCAN+rVV10 is usually too narrow, so it needn't be nearer the real one than the gap without."], "structure": {"cell": {"a": 3.783, "c": 19.683}, "sites": [["Ir", "3a", 0, 0, 0], ["Se", "3a", 0, 0, 0.2649], ["Se", "3a", 0, 0, 0.7167], ["F", "3a", 0, 0, 0.8079]], "relaxed_in": "r²SCAN+rVV10", "starting_structure": "a calculated one from the Alexandria database"}, "values": {"conductivity_W_per_m_K": 9.7, "conductivity_by_axis_W_per_m_K": {"a": 14, "b": 14, "c": 0.89}, "isotopically_pure_conductivity_W_per_m_K": 9.8, "conductivity_in_100_nm_grains_W_per_m_K": 5.4, "conductivity_by_axis_within_one_100_nm_grain_W_per_m_K": {"a": 7.9, "b": 7.9, "c": 0.53}, "frequency_below_which_heat_is_carried_in_100_nm_grains_cm-1": {"50%": 66, "90%": 148}, "percent_of_heat_by_the_lowest_three_branches_in_100_nm_grains": 82, "lattice_thermal_diffusivity_mm2_per_s": 5.2, "isochoric_heat_capacity_MJ_per_m3_K": 1.85, "heat_carriers": {"median_free_path_nm": 63, "median_speed_km_per_s": 2.6, "median_lifetime_ps": 20, "percent_of_heat_capacity_that_carries_half_the_heat": 1.6}, "heat_carriers_along_the_best_direction": {"median_speed_km_per_s": 2.3, "median_lifetime_ps": 20, "percent_of_heat_capacity_that_carries_half_the_heat": 1.0}, "heat_carriers_along_the_worst_direction": {"median_speed_km_per_s": 0.88, "median_lifetime_ps": 31, "percent_of_heat_capacity_that_carries_half_the_heat": 0.28}, "frequency_below_which_heat_is_carried_cm-1": {"50%": 46, "90%": 131}, "percent_of_heat_by_frequency_cm-1": {"0 to 20": 7, "20 to 40": 33, "40 to 60": 23, "60 to 80": 13, "80 to 100": 9, "100 to 120": 2, "120 to 140": 4, "140 to 160": 4, "over 160": 4}, "percent_of_heat_by_branch": {"1": 10, "2": 40, "3": 38, "4": 2, "5": 5, "6": 1, "7 to 12": 2}, "modes_that_carry_the_most_heat": [{"branch": 3, "at": "q = (1/21, 0, 0)", "equivalent_wavevectors": 6, "frequency_cm-1": 22, "speed_km_per_s": 4.5, "lifetime_ps": 120, "percent_of_heat": 3.5}, {"branch": 3, "at": "q = (1/21, 1/21, 1/3)", "equivalent_wavevectors": 12, "frequency_cm-1": 39, "speed_km_per_s": 4.3, "lifetime_ps": 63, "percent_of_heat": 2.5}, {"branch": 2, "at": "q = (1/21, 0, 0)", "equivalent_wavevectors": 6, "frequency_cm-1": 12, "speed_km_per_s": 2.4, "lifetime_ps": 280, "percent_of_heat": 2.2}, {"branch": 3, "at": "q = (1/21, 0, 1/3)", "equivalent_wavevectors": 6, "frequency_cm-1": 23, "speed_km_per_s": 4.2, "lifetime_ps": 80, "percent_of_heat": 2.0}, {"branch": 3, "at": "q = (1/21, 1/21, 0)", "equivalent_wavevectors": 6, "frequency_cm-1": 38, "speed_km_per_s": 4.4, "lifetime_ps": 88, "percent_of_heat": 1.9}, {"branch": 3, "at": "q = (0, 1/21, 1/3)", "equivalent_wavevectors": 6, "frequency_cm-1": 24, "speed_km_per_s": 4.2, "lifetime_ps": 75, "percent_of_heat": 1.9}, {"branch": 2, "at": "q = (1/21, 1/21, 1/3)", "equivalent_wavevectors": 12, "frequency_cm-1": 22, "speed_km_per_s": 2.4, "lifetime_ps": 120, "percent_of_heat": 1.6}, {"branch": 2, "at": "q = (2/21, 1/21, 0)", "equivalent_wavevectors": 12, "frequency_cm-1": 32, "speed_km_per_s": 2.6, "lifetime_ps": 96, "percent_of_heat": 1.2}], "heat_capacity_weighted_anharmonic_linewidth_percent_of_frequency": 1.7, "that_linewidth_without_four_phonon_scattering_percent": 0.6, "cubic_forces_at_classical_thermal_displacements_percent_of_harmonic": 15, "four_phonon_percent_of_heat_carrying_phonons_scattering": 25, "tunnelling_percent_of_conductivity": 1}, "ground_state": {"method": "r²SCAN+rVV10", "program": "dft", "energy_above_hull_meV_per_atom": 142, "magnetic_order": "none"}, "notes_on_the_results": {"notes": ["The conductivity would be 54% higher without four-phonon scattering, and 7% lower in the relaxation-time approximation. The rise without four-phonon scattering is more than those collisions' share suggests, partly since it rests on modes with little other scattering, which are sampled coarsely.", "Our own correction for the longest sound waves, which phono3py's mesh samples poorly, gives 6% of the conductivity.", "By the fitted force constants, the lowest optical mode at Γ is 117 cm⁻¹, moving the atoms mostly perpendicular to c, with 93% of its kinetic energy on F; and the lowest mode of the waves that double the cell, at q = (0, 0, 3/2), is 21 cm⁻¹, moving the atoms mostly perpendicular to c, with 54% of its kinetic energy on Ir and 43% on Se (22% on Se2 and 21% on Se1). Under 40 cm⁻¹ the fit can be off by tens of cm⁻¹, and can hide a weak instability. A mode can be low because its atoms are heavy, so these shares needn't show which atom is held most loosely.", "A separate calculation of its harmonic spectrum, by frozen waves, found no imaginary mode at its own wavevectors."]}, "run_times": {"this_property": ["Drawing of randomly displaced supercells: 1 s on 4 vCPUs (AMD EPYC).", "r²SCAN+rVV10 single point, 66 runs: from 8 s (24 atoms, 18 k-points) to 44 s (32 atoms, 12 k-points) on 16 vCPUs (Intel Xeon), summing to 16 min.", "r²SCAN+rVV10 single point, 88 runs: from 9 s (16 atoms, 18 k-points) to 36 s (28 atoms, 10 k-points) on 4 vCPUs (Intel Xeon), summing to 33 min.", "r²SCAN DFPT permittivity and Born charges with their ground state (4 atoms, 196 k-points, 784-point k-mesh for the density and further k-points of its own for the field's response): 69 s on 4 vCPUs (Intel Xeon).", "phono3py and FourPhonon, phonon Boltzmann transport with three-phonon scattering and randomly sampled four-phonon processes, after a fit of force constants to given forces (4 atoms, 3,969 three-phonon q-points): 4.7 min on 16 vCPUs (Intel Xeon).", "Together these used 7.8 vCPU-hours."]}}